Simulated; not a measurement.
{"formula": "Ta6FeAs2", "space_group": "P-62m", "property": "altermagnetism and spin splitting", "method": {"name": "r²SCAN", "program": "dft", "known_error": "Its classing of a given order agreed with a second analysis for all 137 antiferromagnets in our tests, so it is as sure as the calculated order and structure."}, "notes": ["The values leave out spin–orbit coupling.", "The remaining notes are on the crystal's structure and ground state.", "r²SCAN puts the magnetic metals Cr, Fe and Co too low in energy beside many of their compounds, so one that has been made can seem unstable, most of all where that element is among its competing phases."], "caution": "The crystal's structure or ground state is in some doubt; see the notes after the results.", "structure": {"cell": {"a": 7.052, "c": 3.414}, "sites": [["Ta", "3f", 0.4086, 0, 0], ["Ta", "3g", 0.7516, 0, 0.5], ["Fe", "1a", 0, 0, 0], ["As", "2d", "1/3", "2/3", 0.5]], "relaxed_in": "r²SCAN", "starting_structure": "a calculated one from the Alexandria database"}, "values": {"is_altermagnet": false, "largest_spin_moment_within_a_sphere_μB": 0.54}, "ground_state": {"method": "r²SCAN", "program": "dft", "energy_above_hull_meV_per_atom": 76, "magnetic_order": "antiferromagnetic", "kind_of_order_is_decided_in_this_method": false}, "notes_on_the_results": {"notes": ["In the calculated order, spins are opposed in all of the Fe–Fe pairs at 3.41 Å. The real crystal's pattern can be another.", "It isn't an altermagnet, since a translation takes one spin's atoms to the other's, which makes the two spins' bands the same at every k-point. None of the orders that were searched is one.", "The remaining notes are on the crystal's structure and ground state.", "The magnetic order is undecided, since the lowest states are too close to rank with confidence. DFT often gives a metal weak moments that the real one lacks, so this one's may not be real."]}}